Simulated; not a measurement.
{"formula": "C10H8CdClN3S", "space_group": "P-1", "property": "spin–orbit splittings at the band edges", "method": {"name": "r²SCAN with spin–orbit coupling", "program": "dft", "known_error": "In our tests on 11 semiconductors with no atom heavier than tellurium, r²SCAN's split-off energies were typically 5% under the measured ones (in Carrier and Wei, arXiv:cond-mat/0403409), while its gaps are usually too narrow, and its spin splittings have had only one test against measurement (Sakano et al., arXiv:1205.3005)."}, "notes": ["The bands, and so the gap, were made self-consistent with spin–orbit coupling, with no atom moved.", "The crystal has an inversion, which with time reversal keeps every level twofold, so no band's spins are split.", "Coordinates of k are in the reciprocal axes of the conventional cell.", "The remaining notes are on the crystal's structure and ground state.", "The gap in r²SCAN+rVV10 is typically 20 to 30% too narrow, by our tests."], "values": {"r²SCAN_gap_without_the_coupling_eV": 2.74, "r²SCAN_gap_with_the_coupling_eV": 2.74, "valence_top_at": "near k = (0.48, 0.1, −0.48)", "conduction_bottom_at": "Γ", "valence_spin_splitting_meV": 0, "valence_spin_splitting_coefficient_α_eV_Å": 0, "conduction_spin_splitting_meV": 0, "conduction_spin_splitting_coefficient_α_eV_Å": 0}, "structure": {"cell": {"a": 7.318, "b": 8.359, "c": 10.462, "alpha": 105.02, "beta": 98.21, "gamma": 111.93}, "sites": [["Cd", "2i", 0.1358, 0.4003, 0.0998], ["C", "2i", 0.1665, 0.4285, 0.4177], ["C", "2i", 0.2241, -0.0052, 0.4954], ["C", "2i", 0.236, 0.5035, 0.5615], ["C", "2i", 0.243, 0.0352, 0.9981], ["C", "2i", 0.2985, 0.0828, 0.6387], ["C", "2i", 0.3185, 0.0734, 0.4087], ["C", "2i", 0.4058, 0.6679, 0.6205], ["C", "2i", 0.4273, 0.6698, 0.3914], ["C", "2i", 0.47, 0.2471, 0.6959], ["C", "2i", 0.4936, 0.2427, 0.4635], ["N", "2i", 0.2557, 0.1797, 0.0588], ["N", "2i", 0.2577, 0.5074, 0.3361], ["N", "2i", 0.4541, 0.6607, 0.1577], ["H", "2i", 0.0311, 0.2995, 0.3671], ["H", "2i", 0.0897, 0.8646, 0.4528], ["H", "2i", 0.1569, 0.4324, 0.6243], ["H", "2i", 0.2205, 0.0214, 0.7065], ["H", "2i", 0.2596, 0.0068, 0.2982], ["H", "2i", 0.4307, 0.7459, 0.1096], ["H", "2i", 0.4662, 0.73, 0.7311], ["H", "2i", 0.4361, 0.3709, 0.8776], ["S", "2i", 0.2379, 0.838, 0.9153], ["Cl", "2i", 0.0639, 0.3715, 0.8457]], "relaxed_in": "r²SCAN+rVV10", "starting_structure": "a measured one from the Crystallography Open Database"}, "ground_state": {"method": "r²SCAN+rVV10", "program": "dft", "energy_above_hull_meV_per_atom": 213, "magnetic_order": "none"}, "notes_on_the_results": {"notes": ["Without the coupling, neither edge is a threefold level that lies clear of the other bands, so no split-off energy is given."]}, "run_times": {"this_property": ["r²SCAN single point, 2 runs (48 atoms): 11 s (24 k-points) and 28 s (100 k-points) on 16 vCPUs (AMD EPYC).", "r²SCAN single point with band energies, 2 runs (48 atoms, 24 k-points): 18 s (bands at 22 k-points) and 28 s (bands at 93 k-points) on 16 vCPUs (AMD EPYC).", "r²SCAN+SOC single point with band energies (48 atoms, 24 k-points, with a search for the band edges over many further k-points): 42 s on 16 vCPUs (AMD EPYC).", "Together these used 34 vCPU-minutes."]}}